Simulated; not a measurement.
{"formula": "Tb5Sb3", "space_group": "P6_3/mcm", "property": "surface energy and work function", "of": {"face": "(1 0 -1 1)", "termination": "half a plane of Tb, with Sb at 0.68 Å beneath it as cut"}, "method": {"name": "r²SCAN+rVV10 on a slab", "program": "our DFT code", "known_error": "In our r²SCAN tests on four faces of Fe and Ni, work functions were 0.25 to 1.0 eV too low, and Fe's mean surface energy matched measurement; other magnets' are untested."}, "notes": ["The slab was started in the crystal's magnetic order, and no other was tried at the face.", "The surface stress is rough: in our test on one face of a metal, it went from 0.8 to 1.9 N/m with the mesh and the thickness.", "The cut leaves half of one plane on each side, and a face that ends in a whole plane can have very different values.", "The cut breaks 20.1 Tb–Tb (3.14 to 3.86 Å) and 17.9 Tb–Sb (3.05 to 3.37 Å) bonds per nm², for the two new faces together.", "The slab is bare and stoichiometric. A learned potential (PET-OMat) chose its cut and starting positions, from which r²SCAN+rVV10 relaxed it. A reconstruction may have been missed, and no other thickness was tried.", "The values leave out spin–orbit coupling.", "The remaining notes are on the crystal's structure and ground state.", "Tb is calculated as trivalent, with its 4f electrons held in the core, so their moment and levels are left out. Its PAW file is pslibrary's, regenerated with an added f projector that was set by agreement with VASP.", "The ground state's values with spin–orbit coupling are our DFT code's without it, plus the changes that VASP finds in r²SCAN, since our DFT code can't add it with our PAW files that hold 4f electrons in the core."], "caution": "Some of these results are doubtful; see the notes after them.", "values": {"surface_energy_J_per_m2": 1.25, "work_function_eV": 3.14, "tensile_surface_stress_averaged_over_directions_N_per_m": 1.2, "outer_atoms_move_out_from_slab_middle_A": {"Tb": -0.31}}, "structure": {"cell": {"a": 8.967, "c": 6.272}, "sites": [["Tb", "4d", "1/3", "2/3", 0], ["Tb", "6g", 0.2483, 0, 0.25], ["Sb", "6g", 0.6128, 0, 0.25]], "relaxed_in": "r²SCAN+rVV10", "starting_structure": "a calculated one from the Materials Project", "slab": {"atoms": 48, "thickness_A": 14.6, "surface_cell": {"a": 8.97, "b": 10.94, "gamma": 65.8}}}, "ground_state": {"method": "r²SCAN+rVV10", "program": "our DFT code", "energy_above_hull_meV_per_atom": 0, "magnetic_order_without_4f_moments": "antiferromagnetic", "kind_of_order_is_decided_in_this_method": false}, "notes_on_the_results": {"notes": ["The final run, on a finer mesh than the relaxation's, leaves forces of up to 0.10 eV/Å, so the moves are rough.", "Another cut of this face gives 1.27 J/m², as the mean of its two sides.", "The remaining notes are on the crystal's structure and ground state.", "Learned potentials relaxed some other structures of this formula and put them higher, and DFT didn't calculate them, so one may still be lower.", "The magnetic order is undecided, since the lowest states are too close to rank with confidence. DFT often gives a metal weak moments, outside its 4f shells, that the real one lacks, so this one's may not be real. In the real crystal, ordered 4f spins can induce such weak moments, and set their order."]}, "run_times": {"this_property": ["The learned potential PET-OMat, first guess at the structure, which DFT may not use (16 atoms): 8 s on 4 vCPUs (Intel Xeon).", "The learned potential PET-OMat, screening and relaxations of candidate slabs, 3 runs (at most 96 atoms): from 45 s (1 face) to 2.3 min (11 faces) on 16 vCPUs (AMD EPYC), summing to 4.2 min.", "Our DFT code, r²SCAN+rVV10 relaxation in a fixed cell, 5 runs (spin-polarised, cell with vacuum): from 2.4 min (32 atoms, 30 k-points, 4 steps) to 91 min (48 atoms, 20 k-points, 6 steps) on 16 vCPUs, summing to 2.2 h.", "Our DFT code, r²SCAN+rVV10 single point, 8 runs (spin-polarised): from 3.7 min (16 atoms, 539 k-points) to 25 min (48 atoms, 35 k-points, cell with vacuum) on 16 vCPUs, summing to 90 min.", "Together these used 60 vCPU-hours.", "These runs were for 5 cuts of its faces together."]}}